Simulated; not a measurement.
{"molecule": "Cu(acac)(SMe2)", "what": "How (acetylacetonato)(dimethyl sulfide)copper ionises, takes up an electron and breaks into ions, in the gas", "formula": "C7H13CuO2S", "ligands": {"acac": "acetylacetonato", "SMe2": "dimethyl sulfide"}, "about": "Each species is calculated as one molecule in vacuum, in its lowest form found. Molecules are chosen to fill series, and some have never been made.", "series": ["The ions of Cu(SMe2)X, in the gas", "The ions of Cu(acac)L (L neutral), in the gas", "Ions by the loss of X from Cu(SMe2)X, in the gas", "Ions by the loss of acac from Cu(acac)L (L neutral), in the gas", "Ions by the loss of SMe2 from Cu(SMe2)X, in the gas", "Ions by the loss of L from Cu(acac)L (L neutral), in the gas"], "method": {"program": "PySCF 2.15.1, with density fitting. Our own code converges most of its orbitals, by direct minimisation, moves the atoms, and does some of its sums in a faster order.", "structures": "Relaxed in ωB97X-D3(BJ) and def2-TZVP (def2-SVP on C and H past 12 atoms), with core potentials beyond Kr, and with diffuse s and p functions for an anion. Differences of its forces gave the harmonic vibrations. Hirshfeld's charges and spins rest on spherical, spin-restricted Hartree–Fock atoms in their ground configurations, with fractional fillings.", "search": "A neutral's shapes, conformers and spins were searched with the learned potential OrbMol-v2, and then with DFT. Each ion was relaxed in its likely spins, first in def2-SVP, from the neutral's structure, from forms that the potential proposed and, with up to 8 atoms, from stretched and bent ones. It's the lowest form that any start reached, even if its bonds changed. Other isomers weren't searched for, and may lie lower. DFT then also relaxed Cu(acac)(SMe2)⁻ and Cu(SMe2)⁻ from the potential's forms with an S–C bond of the dimethyl sulfide broken. No neutral had such a start, so an affinity to one of those forms includes the energy of its change of bonds. Whatever its spin, such a further form is given only if, with the shared terms, it's over 0.05 eV below the first in ωB97M-V, and below it in another functional too, or if the first search gave no form.", "energies": "Differences of single points on those structures, with all electrons and scalar relativity (X2C), in x2c-TZVPPall with diffuse s, p and d functions (on H, x2c-TZVPall with a diffuse s). Each electronic state is the lowest found in ωB97X-D3(BJ), and the other methods start from it. Open shells are unrestricted, and so is a singlet where that was found to lower it. The main method is ωB97M-V, whose VV10 term is added after convergence, and B2GP-PLYP is a double hybrid. Each species has the spin that is lowest in ωB97M-V, unless all three other functionals put another lower. PBE0, and r²SCAN more so, tend to spread a hole or an extra electron too widely, which makes such ions too stable. An anion counts only if it holds its electron, in ωB97M-V and at its own structure, since the energy of one that doesn't depends on the basis.", "shared_terms": "Every method's value includes the same spin–orbit shift, from two-component X2C with Boettger's screening, in a split-valence basis, with 30% exact and 70% non-collinear Slater exchange, whose spin part is scaled where a transition metal's spin would otherwise change. In tests that scaling itself lowered a state by up to 0.14 eV (2% of an ionisation energy), and which states had it isn't recorded. The shift can also miss much of a degenerate level's lowering, which matters most in small radicals of heavy metals. Adiabatic values and thresholds are for 0 K, with the same unscaled zero-point energies. Vertical ones have none. An affinity is positive where the anion lies below the neutral.", "neutrals_whose_search_was_refined_in_PBE0-D3(BJ)_in_dft": ["Cu(acac)(SMe2)", "acac", "Cu(acac)", "Me2S"]}, "checks_against_measurements": ["On 24 measured vertical ionisation energies of transition metals' compounds (d⁰ and d¹⁰ halides and oxides, metallocenes and two carbonyls), ωB97M-V is off by a mean of 0.22 eV (2.3%), which passes the limit of 5% that was set beforehand, as do its trends. It had no case like this one, so this counts as unchecked.", "On 23 measured adiabatic ionisation energies of transition metals' compounds (small oxides, carbonyls, Cp compounds and three monofluorides), ωB97M-V is off by a mean of 0.22 eV (2.9%), which passes the limit of 5% that was set beforehand, as do its trends. It had no case like this one, so this counts as unchecked.", "On 36 measured adiabatic electron affinities of transition metals' compounds (mostly oxides and carbonyls, with only two halides), ωB97M-V is off by a mean of 0.20 eV (9.8%), which passes the limit of 12% that was set beforehand, as do its trends. It had no case like this one, so this counts as unchecked.", "On 14 measured vertical detachment energies (two thirds of them of metal halides' closed-shell anions), ωB97M-V is off by a mean of 0.13 eV (2.7%), but that is too few to judge. It gave no value for 1 more. Its mean signed error is -2.0%, and its largest is 0.22 eV. Its differences between related molecules are 17% off, and 5 of the 5 that are clearly not zero have the right sign. The other methods' mean errors are PBE0-D3(BJ) 11.1% on 14, r²SCAN-D4 15.0% on 14, B2GP-PLYP-D3(BJ) 5.4% on 14, CCSD(T) 1.2% on 14.", "On 16 measured thresholds of dissociative ionisation (of halomethanes, three hydrides and three carbonyls), ωB97M-V is off by a mean of 0.25 eV (2.1%), which passes the limit of 3% that was set beforehand, as do its trends. It had no case like this one, so this counts as unchecked.", "Vertical affinities and the other thresholds have no check of their own."], "check_of_the_search": "120 of these molecules, of up to 25 atoms, were drawn at random and calculated again from other starts, with twice the search. Of 63 main-group ones, 59 kept their ionisation energies and adiabatic affinity within 0.05 eV (about 0.5% of an ionisation energy), and in 1 a value changed by over 0.2 eV or only one search found the ion. Of 57 with a transition metal, 54 kept their ionisation energies and adiabatic affinity within 0.05 eV (about 0.5% of an ionisation energy), and in none a value changed by over 0.2 eV or only one search found the ion.", "check_in_a_second_code": "Psi4 1.11 repeated ωB97M-V's single points for 56 small molecules drawn at random, from its own first guess and with no search for the electronic state. Of 99 adiabatic ionisation energies and affinities, 88 agree within 0.02 eV (about 0.2% of an ionisation energy, or 1% of an affinity), and 9 differ by over 0.1 eV. In 8 of those Psi4's total energies are the higher, as they would be if it stopped in a higher state. The median difference is 0.3 meV. ", "doubts": ["Some of these results are doubtful; see the notes after them."], "ionisation": {"vertical_ionisation_energy": {"eV": {"ωB97M-V": 7.27, "PBE0-D3(BJ)": 7.01, "r²SCAN-D4": 6.83, "B2GP-PLYP-D3(BJ)": 8.09}, "agreement": "They agree on its sign, and span 1.26 eV (17% of ωB97M-V's).", "of_which_eV": {"spin–orbit": -0.01}}, "adiabatic_ionisation_energy": {"eV": {"ωB97M-V": 6.71, "PBE0-D3(BJ)": 6.5, "r²SCAN-D4": 6.39, "B2GP-PLYP-D3(BJ)": 7.38}, "agreement": "They agree on its sign, and span 0.99 eV (15% of ωB97M-V's).", "of_which_eV": {"zero-point": 0.04, "spin–orbit": 0.0}}, "the_ion's_relaxation_from_the_neutral's_structure_in_ωB97M-V_eV": -0.6, "the_orbital_that_is_emptied_in_ωB97M-V": {"percent_on": {"Cu 3d": 55, "O 2p": 33, "C 2p": 6}, "rms_radius_Å": 1.7, "without_that_electron_it_is_a": "doublet"}}, "attachment": {"adiabatic_electron_affinity": {"the_ion_is": "rearranged", "eV": {"ωB97M-V": 0.77, "PBE0-D3(BJ)": 0.76, "r²SCAN-D4": 0.98, "B2GP-PLYP-D3(BJ)": 0.0}, "agreement": "They leave its sign open, as one is within 0.05 eV of zero, and span 0.98 eV (127% of ωB97M-V's).", "of_which_eV": {"zero-point": 0.15, "spin–orbit": 0.0}}, "anion's_vertical_detachment_energy": {"the_ion_is": "rearranged", "eV": {"ωB97M-V": 2.75, "PBE0-D3(BJ)": 2.55, "r²SCAN-D4": 2.22, "B2GP-PLYP-D3(BJ)": 1.69}, "agreement": "They agree on its sign, and span 1.06 eV (39% of ωB97M-V's).", "of_which_eV": {"spin–orbit": 0.0}}, "the_extra_electron's_orbital_in_the_relaxed_anion_in_ωB97M-V": {"percent_on": {"C 2p": 31, "Cu 3d": 28, "S 3p": 26, "O 2p": 5}, "rms_radius_Å": 2.0, "without_that_electron_it_is_a": "singlet"}, "notes": ["At the neutral's structure, Cu(acac)(SMe2)⁻ isn't bound in these calculations, so no vertical affinity is given.", "Cu(acac)(SMe2)⁻ has 1 stretched or broken C–S bond (3.20 Å) and 1 new Cu–C contact at a bonding distance (1.98 Å).", "A spectrum is unlikely to show the adiabatic value, since that form is so unlike the neutral, and a barrier may lie between them.", "From starts with its ligands whole, no low form of Cu(acac)(SMe2)⁻ was found that holds its electron.", "With its dipole of 3.4 D in ωB97M-V, the neutral may hold an electron very weakly at its own structure, farther out than these bases reach."]}, "breaking": {"a_threshold_is": "The least energy that an electron has to bring, for two parts at rest in their lowest forms. An ion can appear later than that, since no barrier or rate of breaking is calculated, and attachment happens only at the molecule's resonances, which aren't calculated either. A negative threshold means that the step gives out energy. To break a bond into neutrals or an ion pair, an electron usually has to excite the molecule first, which can take several eV more than the energy given. Only the breaks that are listed were calculated, and another, such as one within a ligand or the loss of H2 or HX, may need less.", "breaks": [{"parts": [{"species": "Cu(SMe2)", "name": "(dimethyl sulfide)copper", "spins": {"Cu(SMe2)": "doublet", "Cu(SMe2)⁺": "singlet", "Cu(SMe2)⁻": "singlet"}, "in_ωB97M-V_eV": {"adiabatic ionisation energy": 5.53, "adiabatic electron affinity, to Cu(SMe2)⁻ (rearranged)": 3.22}, "notes": ["Cu(SMe2)⁻ has 1 stretched or broken C–S bond (4.16 Å) and 1 new Cu–C contact at a bonding distance (1.96 Å).", "In ωB97M-V a singlet form of Cu(SMe2)⁻ with its dimethyl sulfide whole, in loosely held pieces, lies 2.37 eV higher at 0 K, and gives an affinity of 0.85 eV."]}, {"species": "acac", "name": "the neutral radical of the acetylacetonato ligand", "spins": {"acac": "doublet", "acac⁺": "singlet", "acac⁻": "singlet"}, "in_ωB97M-V_eV": {"adiabatic ionisation energy, to acac⁺ (rearranged)": 8.28, "adiabatic electron affinity": 2.71}, "notes": ["acac⁺ has 1 new O–C contact at a bonding distance (1.54 Å).", "In the search's def2-SVP, the lowest form with the neutral's bonds is a triplet 1.3 eV higher, which may not be a minimum."]}], "thresholds": [{"bond dissociation energy at 0 K": "Cu(acac)(SMe2) → Cu(SMe2) + acac", "eV": {"ωB97M-V": 4.17, "PBE0-D3(BJ)": 4.06, "r²SCAN-D4": 4.25, "B2GP-PLYP-D3(BJ)": 4.37}, "agreement": "They agree on its sign, and span 0.31 eV (7% of ωB97M-V's).", "of_which_eV": {"zero-point": -0.11, "spin–orbit": 0.0}}, {"dissociative ionisation": "e⁻ + Cu(acac)(SMe2) → Cu(SMe2)⁺ + acac + 2 e⁻", "eV": {"ωB97M-V": 9.7, "PBE0-D3(BJ)": 9.71, "r²SCAN-D4": 10.09, "B2GP-PLYP-D3(BJ)": 9.97}, "agreement": "They agree on its sign, and span 0.39 eV (4% of ωB97M-V's).", "of_which_eV": {"zero-point": -0.08, "spin–orbit": 0.0}, "dissociation_energy_of_Cu(acac)(SMe2)⁺_into_these_in_ωB97M-V_eV": 2.99}, {"dissociative ionisation": "e⁻ + Cu(acac)(SMe2) → Cu(SMe2) + acac⁺ (rearranged) + 2 e⁻", "eV": {"ωB97M-V": 12.45, "PBE0-D3(BJ)": 12.43, "r²SCAN-D4": 12.67, "B2GP-PLYP-D3(BJ)": 12.68}, "agreement": "They agree on its sign, and span 0.25 eV (2% of ωB97M-V's).", "of_which_eV": {"zero-point": -0.08, "spin–orbit": 0.0}, "dissociation_energy_of_Cu(acac)(SMe2)⁺_into_these_in_ωB97M-V_eV": 5.74}, {"dissociative attachment": "e⁻ + Cu(acac)(SMe2) → Cu(SMe2)⁻ (rearranged) + acac", "eV": {"ωB97M-V": 0.95, "PBE0-D3(BJ)": 1.03, "r²SCAN-D4": 1.01, "B2GP-PLYP-D3(BJ)": 1.1}, "agreement": "They agree on its sign, and span 0.15 eV (16% of ωB97M-V's).", "of_which_eV": {"zero-point": -0.24, "spin–orbit": 0.0}, "dissociation_energy_of_Cu(acac)(SMe2)⁻_into_these_in_ωB97M-V_eV": 1.72}, {"dissociative attachment": "e⁻ + Cu(acac)(SMe2) → Cu(SMe2) + acac⁻", "eV": {"ωB97M-V": 1.46, "PBE0-D3(BJ)": 1.37, "r²SCAN-D4": 1.54, "B2GP-PLYP-D3(BJ)": 1.56}, "agreement": "They agree on its sign, and span 0.19 eV (13% of ωB97M-V's).", "of_which_eV": {"zero-point": -0.1, "spin–orbit": 0.0}, "dissociation_energy_of_Cu(acac)(SMe2)⁻_into_these_in_ωB97M-V_eV": 2.23}, {"ion pair": "e⁻ + Cu(acac)(SMe2) → Cu(SMe2)⁺ + acac⁻ + e⁻", "eV": {"ωB97M-V": 6.99, "PBE0-D3(BJ)": 7.02, "r²SCAN-D4": 7.39, "B2GP-PLYP-D3(BJ)": 7.16}, "agreement": "They agree on its sign, and span 0.40 eV (6% of ωB97M-V's).", "of_which_eV": {"zero-point": -0.08, "spin–orbit": 0.0}}]}, {"parts": [{"species": "Cu(acac)", "name": "(acetylacetonato)copper", "spins": {"Cu(acac)": "singlet", "Cu(acac)⁺": "doublet", "Cu(acac)⁻": "doublet"}, "in_ωB97M-V_eV": {"adiabatic ionisation energy": 7.74, "adiabatic electron affinity": 0.3}}, {"species": "Me2S", "name": "dimethyl sulfide", "spins": {"Me2S": "singlet", "Me2S⁺": "doublet"}, "in_ωB97M-V_eV": {"adiabatic ionisation energy": 8.57}, "notes": ["No form of Me2S⁻ was found that holds its electron and lies less than 1 eV above Me2S, in ωB97X-D3(BJ) and without zero-point energy."]}], "thresholds": [{"bond dissociation energy at 0 K": "Cu(acac)(SMe2) → Cu(acac) + Me2S", "eV": {"ωB97M-V": 1.25, "PBE0-D3(BJ)": 1.36, "r²SCAN-D4": 1.57, "B2GP-PLYP-D3(BJ)": 1.38}, "agreement": "They agree on its sign, and span 0.32 eV (26% of ωB97M-V's).", "of_which_eV": {"zero-point": -0.04, "spin–orbit": 0.0}}, {"dissociative ionisation": "e⁻ + Cu(acac)(SMe2) → Cu(acac)⁺ + Me2S + 2 e⁻", "eV": {"ωB97M-V": 8.99, "PBE0-D3(BJ)": 8.84, "r²SCAN-D4": 8.82, "B2GP-PLYP-D3(BJ)": 9.79}, "agreement": "They agree on its sign, and span 0.97 eV (11% of ωB97M-V's).", "of_which_eV": {"zero-point": -0.03, "spin–orbit": 0.0}, "dissociation_energy_of_Cu(acac)(SMe2)⁺_into_these_in_ωB97M-V_eV": 2.27}, {"dissociative ionisation": "e⁻ + Cu(acac)(SMe2) → Cu(acac) + Me2S⁺ + 2 e⁻", "eV": {"ωB97M-V": 9.82, "PBE0-D3(BJ)": 9.8, "r²SCAN-D4": 9.95, "B2GP-PLYP-D3(BJ)": 9.9}, "agreement": "They agree on its sign, and span 0.15 eV (2% of ωB97M-V's).", "of_which_eV": {"zero-point": -0.08, "spin–orbit": 0.0}, "dissociation_energy_of_Cu(acac)(SMe2)⁺_into_these_in_ωB97M-V_eV": 3.11}, {"dissociative attachment": "e⁻ + Cu(acac)(SMe2) → Cu(acac)⁻ + Me2S", "eV": {"ωB97M-V": 0.96, "PBE0-D3(BJ)": 0.95, "r²SCAN-D4": 1.05, "B2GP-PLYP-D3(BJ)": 1.12}, "agreement": "They agree on its sign, and span 0.17 eV (18% of ωB97M-V's).", "of_which_eV": {"zero-point": -0.09, "spin–orbit": 0.0}, "dissociation_energy_of_Cu(acac)(SMe2)⁻_into_these_in_ωB97M-V_eV": 1.73}, {"ion pair": "e⁻ + Cu(acac)(SMe2) → Cu(acac)⁻ + Me2S⁺ + e⁻", "eV": {"ωB97M-V": 9.52, "PBE0-D3(BJ)": 9.39, "r²SCAN-D4": 9.43, "B2GP-PLYP-D3(BJ)": 9.64}, "agreement": "They agree on its sign, and span 0.25 eV (3% of ωB97M-V's).", "of_which_eV": {"zero-point": -0.13, "spin–orbit": 0.0}}]}], "notes": ["In ωB97M-V the lowest dissociative ionisation here is e⁻ + Cu(acac)(SMe2) → Cu(acac)⁺ + Me2S + 2 e⁻, at 8.99 eV. It's the lowest in the other methods too.", "In ωB97M-V the lowest dissociative attachment here is e⁻ + Cu(acac)(SMe2) → Cu(SMe2)⁻ (rearranged) + acac, at 0.95 eV. Another is lower in PBE0-D3(BJ).", "Of the thresholds given, the lowest whose ion keeps its own bonds is e⁻ + Cu(acac)(SMe2) → Cu(acac)⁻ + Me2S, at 0.96 eV."]}, "structures": [{"species": "Cu(acac)(SMe2)", "spin": "singlet", "in_ωB97X-D3(BJ)": {"parts": [{"part": "Cu", "count": 1, "Hirshfeld_charge_e": 0.3}, {"part": "acac", "count": 1, "distances_Å": {"Cu–O": [1.973, 1.978]}, "Hirshfeld_charge_e": -0.48}, {"part": "SMe2", "count": 1, "distances_Å": {"Cu–S": 2.17}, "Hirshfeld_charge_e": 0.18}], "angles_degrees": {"O–Cu–O": [97], "O–Cu–S": [131, 132]}, "zero_point_energy_eV": 5.198, "atoms_Å": "Cu 0.000 0.000 0.000; C 3.311 -2.626 -0.415; C 2.300 -1.534 -0.705; O 1.419 -1.364 0.191; C 2.418 -0.816 -1.915; C 1.578 0.228 -2.362; C 1.880 0.869 -3.702; O 0.573 0.703 -1.752; H 3.817 -2.400 0.537; H 2.777 -3.579 -0.281; H 4.062 -2.737 -1.209; H 3.240 -1.098 -2.573; H 2.036 1.949 -3.554; H 1.002 0.755 -4.357; H 2.761 0.438 -4.196; C -1.741 2.363 1.254; S -1.595 0.574 1.354; C -0.937 0.401 3.018; H -2.475 2.725 1.989; H -2.089 2.601 0.240; H -0.767 2.844 1.420; H -1.670 0.758 3.755; H -0.746 -0.669 3.178; H 0.008 0.951 3.123"}}, {"species": "Cu(acac)(SMe2)⁺", "spin": "doublet", "⟨S²⟩_in_ωB97M-V": 0.75, "spins_relaxed": ["doublet", "quartet"], "starts_relaxed": {"by the learned potential": 26, "by DFT": 3}, "in_ωB97X-D3(BJ)": {"parts": [{"part": "Cu", "count": 1, "Hirshfeld_charge_e": 0.65, "Hirshfeld_spin": 0.62}, {"part": "acac", "count": 1, "distances_Å": {"Cu–O": [1.817, 1.868]}, "Hirshfeld_charge_e": -0.04, "Hirshfeld_spin": 0.32}, {"part": "SMe2", "count": 1, "distances_Å": {"Cu–S": 2.252}, "Hirshfeld_charge_e": 0.38, "Hirshfeld_spin": 0.06}], "angles_degrees": {"O–Cu–O": [99], "O–Cu–S": [100, 161]}, "zero_point_energy_eV": 5.239, "atoms_Å": "Cu 0.000 0.000 0.000; C -2.292 -2.672 2.177; C -1.242 -2.159 1.233; O -1.214 -0.872 1.121; C -0.397 -3.048 0.558; C 0.613 -2.670 -0.341; C 1.471 -3.698 -1.016; O 0.879 -1.450 -0.651; H -3.281 -2.329 1.835; H -2.119 -2.242 3.175; H -2.287 -3.767 2.243; H -0.532 -4.112 0.746; H 1.380 -3.580 -2.106; H 2.524 -3.511 -0.754; H 1.195 -4.719 -0.729; C -2.374 2.062 0.035; S -0.603 2.143 0.339; C -0.558 2.238 2.134; H -2.521 1.952 -1.048; H -2.825 3.008 0.365; H -2.813 1.211 0.572; H -1.026 3.183 2.442; H -1.084 1.380 2.573; H 0.496 2.242 2.440"}}, {"species": "Cu(acac)(SMe2)⁻", "spin": "doublet", "⟨S²⟩_in_ωB97M-V": 0.75, "starts_relaxed": {"by the learned potential": 22, "by DFT": 4}, "in_ωB97X-D3(BJ)": {"parts": [{"part": "Cu", "count": 1, "Hirshfeld_charge_e": 0.46, "Hirshfeld_spin": 0.55}, {"part": "acac", "count": 1, "distances_Å": {"Cu–O": [2.064, 2.116]}, "Hirshfeld_charge_e": -0.56, "Hirshfeld_spin": 0.06}, {"part": "SMe2", "count": 1, "distances_Å": {"Cu–S": 2.269}, "Hirshfeld_charge_e": -0.9, "Hirshfeld_spin": 0.39}], "angles_degrees": {"O–Cu–O": [86], "O–Cu–S": [98, 147]}, "zero_point_energy_eV": 5.049, "atoms_Å": "Cu 0.000 0.000 0.000; C -2.910 -0.973 -3.184; C -1.717 -0.316 -2.500; O -1.609 -0.529 -1.269; C -0.846 0.473 -3.291; C 0.274 1.162 -2.774; C 1.107 2.010 -3.726; O 0.665 1.149 -1.580; H -2.848 -2.063 -3.036; H -3.835 -0.628 -2.694; H -2.963 -0.753 -4.260; H -1.064 0.571 -4.357; H 2.147 1.647 -3.704; H 1.115 3.050 -3.363; H 0.733 1.988 -4.760; C -1.047 -0.306 1.657; S 2.031 -0.575 0.831; C 3.198 -0.148 -0.493; H -1.394 -1.354 1.636; H -1.929 0.362 1.643; H -0.454 -0.131 2.569; H 4.219 -0.429 -0.182; H 2.966 -0.680 -1.429; H 3.183 0.931 -0.709"}}], "notes_on_the_results": {"doubts": ["The double hybrid lies 0.81 eV outside the other functionals' range for the vertical ionisation energy (and over 0.6 eV for the adiabatic ionisation energy, the adiabatic electron affinity and 1 threshold). Either side may be wrong, as where one determinant describes a species badly."]}, "run_times": ["ωB97X-D3(BJ) relaxations of a neutral species, with its vibrations, and its single points in four functionals and with spin–orbit coupling, and its ions at that structure, its Hartree–Fock orbitals and its dipole in small fields, in PySCF (24 atoms): 985 s on 16 vCPUs (AMD EPYC).", "search over the ions' shapes, conformers and spins, with the learned potential OrbMol-v2, 5 runs (9 to 24 atoms): 30 to 151 s each on 4 vCPUs (AMD EPYC).", "ωB97X-D3(BJ) relaxations of a cation, with its vibrations, and its single points in four functionals and with spin–orbit coupling, in PySCF (24 atoms): 2,209 s on 16 vCPUs (AMD EPYC).", "ωB97X-D3(BJ) relaxations of an anion, in PySCF (24 atoms): 3,691 s on 16 vCPUs (AMD EPYC).", "ωB97X-D3(BJ) relaxations of an anion, with its vibrations, and its single points in four functionals and with spin–orbit coupling, in PySCF, 3 runs (14 to 24 atoms): 517 to 2,609 s each on 8 vCPUs (AMD EPYC, Intel Xeon).", "search over shapes, conformers and spins, with the learned potential OrbMol-v2 (10 atoms): 18 s on 4 vCPUs (AMD EPYC).", "ωB97X-D3(BJ) relaxations of a neutral species, with its vibrations, and its single points in four functionals and with spin–orbit coupling, and its ions at that structure, its Hartree–Fock orbitals and its dipole in small fields, in PySCF, 2 runs (9 to 10 atoms): 157 to 875 s each on 4 vCPUs (AMD EPYC).", "ωB97X-D3(BJ) relaxations of a cation, with its vibrations, and its single points in four functionals and with spin–orbit coupling, in PySCF, 2 runs (9 to 10 atoms): 149 to 351 s each on 4 vCPUs (AMD EPYC).", "ωB97X-D3(BJ) relaxations of an anion, with its vibrations, and its single points in four functionals and with spin–orbit coupling, in PySCF, 2 runs (10 atoms): 340 to 882 s each on 4 vCPUs (AMD EPYC).", "ωB97X-D3(BJ) relaxations of a neutral species, with its vibrations, and its single points in four functionals and with spin–orbit coupling, and its ions at that structure, its Hartree–Fock orbitals and its dipole in small fields, in PySCF, 2 runs (14 to 15 atoms): 653 to 777 s each on 8 vCPUs (AMD EPYC, Intel Xeon).", "ωB97X-D3(BJ) relaxations of a cation, with its vibrations, and its single points in four functionals and with spin–orbit coupling, in PySCF, 2 runs (14 to 15 atoms): 431 to 1,081 s each on 8 vCPUs (AMD EPYC).", "ωB97X-D3(BJ) relaxations of an anion, in PySCF (9 atoms): 109 s on 4 vCPUs (AMD EPYC)."]}